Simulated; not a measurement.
{"formula": "BaNiRhGe2", "space_group": "I-4m2", "property": "magnetic ground state among collinear orders", "method": {"name": "r²SCAN", "program": "dft", "known_error": "On metals of V to Ni other than oxides and halides in our tests, it told rightly whether a magnet has a net moment or is an antiferromagnet in 82 of 96, made strong magnets' net moments 14% too large on average, and gave moments to 13 of 22 that have no magnetic order. Its competing phases and elements may have used any of our builds. Put on one zero, their energies agreed within 0.13 meV per atom in nine of ten, but about one magnetic run in fifty ended in another state."}, "notes": ["The moments are spins alone, and a site's is that within a sphere whose radius is about 0.4 of its atom's shortest bond.", "The polarisation is averaged over about 0.1 eV.", "Moments that are too large can reverse the polarisation's sign, as they do in iron.", "In our tests r²SCAN made most magnetic metals' net moments too large, a few by over half. A weak moment can be several times too large, and even a large one may not be real."], "caution": "Some of these results are doubtful; see the notes after them.", "values": {"magnetic_order": "ferromagnetic", "kind_of_order_is_decided_in_this_method": false, "net_moment_μB_per_formula_unit": 0.15, "magnetisation_T": 0.017, "site_moments_μB": {"Ni": 0.1, "Rh": 0.05}, "spin_polarisation_at_fermi_level_percent": 13, "list_of_orders": [{"order": "parallel spins", "energy_meV_per_magnetic_atom": -4.8}, {"order": "spins opposed in all of the Ni–Ni pairs at 7.05 Å", "energy_meV_per_magnetic_atom": -4.2}, {"order": "no moments", "energy_meV_per_magnetic_atom": 0}]}, "structure": {"cell": {"a": 4.029, "c": 12.899}, "sites": [["Ba", "2a", 0, 0, 0], ["Ni", "2c", 0, 0.5, 0.25], ["Rh", "2d", 0, 0.5, 0.75], ["Ge", "4e", 0, 0, 0.35]], "relaxed_in": "r²SCAN", "starting_structure": "a calculated one from the Alexandria database"}, "ground_state": {"method": "r²SCAN", "program": "dft", "energy_above_hull_meV_per_atom": 60}, "notes_on_the_results": {"notes": ["By their coarse meshes of k-points, the list's energies can be several meV off.", "The magnetic order is undecided, since the lowest states are too close to rank with confidence. The values are for one of them. DFT often gives a metal weak moments that the real one lacks, so this one's may not be real.", "No state is clearly lower than this one, of those found from six collinear starts. The list's distances and energies, per Ni, are from rougher runs with fewer k-points, on the structure relaxed from parallel spins. With the full k-points, and relaxed only where that promised a gain, the best other state lies 0.1 meV per Ni higher. One rougher run, whose opposed spins are slight within the atomic spheres, ended 3.6 meV per Ni above parallel spins, and isn't counted among the other states."]}}